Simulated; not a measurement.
{"material": "amorphous Al₀.₅Zr₀.₅O₁.₅N₀.₁₇ on 4H-SiC", "family": "amorphous insulators on GaN and silicon carbide", "design": {"channel": "4H-SiC", "host": "Zr", "guest": "Al", "share": 0.5, "nitrogen": 0.1}, "what": "one cell of amorphous Al₀.₅Zr₀.₅O₁.₅N₀.₁₇", "formula": "Al21Zr21N7O63", "method": "Quenched from the melt with the learned potential PET-MAD, which also gave the vibrations, and relaxed with its cell in r²SCAN (our DFT code). The gap with vibrations is from one snapshot, so its difference from the gap at rest is noisy. A gap is at Γ. It passes over one filled level for every 20 anions, and up to as many empty ones that are spread over fewer than ten atoms. The optical permittivity is from r²SCAN in VASP.", "check_against_measurements": {"summary": "Barriers for holes were compared with 18 photoemission values from three groups, mostly of simple oxides on GaN. A change of insulator within one group's values was 0.63 eV off, against 1.03 eV for predicting no change, but among the metal oxides alone it was hardly better than predicting no change. Barriers for electrons failed the same check (1.6 eV off, no better than no change), and oxynitrides, the interface's own dipole and the other properties are unchecked.", "properties": {"barrier for holes": {"bar": "missed, with an error in a change of 0.63 eV, where 0.5 was allowed and predicting no change gives 1.03", "least_change_taken_as_resolved": "0.65 eV"}}, "failed": {"barrier for electrons": "an error in a change of 1.63 eV, against a bar of 0.50 and 1.60 for predicting no change"}}, "known_limit": "Against 12 measured cases on GaN and SiC, ten of this method's conduction edges were within about 0.8 eV, as often high as low. MgO's was about 3 eV too low, and that of an oxide of Al and Ti 1.5 eV too high. So a change in the barrier for electrons between insulators was no better than predicting none.", "caveats": ["By our own rule, a cell is partly crystallised if its cations' strongest Bragg peak is over half a perfect crystal's. Glassy ones have 0.15 to 0.4 of it, and some lie between.", "The hybrid's gaps of these glasses can miss those of real films by about 2 eV either way. Silica's is 9.9 eV against a measured 8.9 (Afanas'ev and Stesmans, 2000), and MgO's barriers on GaN are 2.3 eV for holes and 0.1 for electrons, against a measured 1.2 and 2.8 (Supardan and colleagues, 2019)."], "quench_ps": 13.8, "partly_crystallised": false, "density_g_cm3": 4.299, "optical_permittivity_zz": 3.925, "gap_ev": {"r2scan": 3.561, "hse06": 4.488, "dielectric_dependent_pbe0": 5.285, "dielectric_dependent_pbe0_with_vibrations": 4.944}, "cations": {"Al": {"anions_around": 4.429, "median_bond_angstrom": 1.812}, "Zr": {"anions_around": 6.381, "median_bond_angstrom": 2.151}}, "largest_force_left_ev_angstrom": 0.039, "structure_from_learned_potential": {"lattice_angstrom": [[11.153, 0.0, 0.0], [0.0, 11.153, 0.0], [0.0, 0.0, 11.153]], "sites_fractional": [["Zr", 0.0894, 0.5192, 0.0403], ["Al", 0.515, 0.5956, 0.6343], ["O", 0.9315, 0.0229, 0.0857], ["Zr", 0.8994, 0.2836, 0.5796], ["N", 0.5145, 0.0333, 0.8095], ["O", 0.6258, 0.4857, 0.6733], ["Zr", 0.1637, 0.2232, 0.3954], ["Zr", 0.3503, 0.9162, 0.4565], ["Zr", 0.55, 0.4671, 0.1869], ["O", 0.8081, 0.9776, 0.831], ["Al", 0.279, 0.3754, 0.2014], ["O", 0.5356, 0.2568, 0.5679], ["O", 0.9913, 0.3016, 0.4283], ["O", 0.6209, 0.6336, 0.9542], ["O", 0.8216, 0.7735, 0.2186], ["O", 0.0843, 0.1135, 0.7956], ["O", 0.7584, 0.3978, 0.5167], ["O", 0.2276, 0.9197, 0.6768], ["O", 0.1014, 0.6676, 0.7006], ["Zr", 0.0264, 0.7343, 0.5396], ["O", 0.4797, 0.3254, 0.8114], ["O", 0.8077, 0.7895, 0.9811], ["O", 0.3783, 0.4736, 0.277], ["Zr", 0.5043, 0.7618, 0.8792], ["O", 0.0444, 0.8246, 0.1884], ["Zr", 0.9789, 0.0149, 0.9072], ["N", 0.8468, 0.599, 0.7678], ["O", 0.5819, 0.3752, 0.3657], ["O", 0.9724, 0.674, 0.3769], ["Zr", 0.0261, 0.4889, 0.3833], ["O", 0.2185, 0.5773, 0.4284], ["Al", 0.5949, 0.3972, 0.5316], ["Zr", 0.7612, 0.2946, 0.323], ["Al", 0.356, 0.3414, 0.9246], ["O", 0.1559, 0.3832, 0.2979], ["O", 0.9209, 0.1054, 0.6221], ["Al", 0.1674, 0.8178, 0.0862], ["Zr", 0.0836, 0.9511, 0.3345], ["O", 0.1359, 0.917, 0.9623], ["Al", 0.4904, 0.0957, 0.9589], ["Al", 0.9985, 0.5267, 0.7325], ["Zr", 0.4705, 0.2082, 0.3861], ["O", 0.9549, 0.3549, 0.7353], ["O", 0.8952, 0.1871, 0.9204], ["O", 0.1284, 0.2245, 0.5893], ["O", 0.6162, 0.6922, 0.5613], ["Al", 0.6768, 0.021, 0.7599], ["O", 0.4605, 0.026, 0.1065], ["N", 0.2086, 0.0464, 0.445], ["Zr", 0.2608, 0.1161, 0.118], ["Al", 0.2196, 0.6775, 0.2995], ["O", 0.6935, 0.9422, 0.1555], ["O", 0.8938, 0.9809, 0.3254], ["O", 0.642, 0.8158, 0.7697], ["Al", 0.9567, 0.6897, 0.2155], ["Al", 0.3764, 0.9713, 0.7312], ["O", 0.7847, 0.1707, 0.4577], ["Al", 0.7425, 0.2219, 0.9054], ["Zr", 0.1034, 0.0423, 0.622], ["N", 0.0119, 0.9205, 0.5104], ["Al", 0.5155, 0.1969, 0.7176], ["O", 0.3643, 0.1894, 0.9785], ["O", 0.6353, 0.1487, 0.0067], ["O", 0.2511, 0.9448, 0.171], ["N", 0.9701, 0.5268, 0.5611], ["O", 0.1485, 0.6933, 0.9764], ["O", 0.6087, 0.1727, 0.2689], ["O", 0.2413, 0.3262, 0.8028], ["Zr", 0.7915, 0.5835, 0.5997], ["O", 0.731, 0.377, 0.9149], ["Zr", 0.8386, 0.001, 0.4993], ["Al", 0.3339, 0.4718, 0.434], ["N", 0.9927, 0.3567, 0.0605], ["O", 0.4675, 0.0496, 0.4422], ["O", 0.2479, 0.4021, 0.0478], ["O", 0.4349, 0.8473, 0.3213], ["O", 0.9989, 0.864, 0.7859], ["Al", 0.2673, 0.2644, 0.6572], ["O", 0.8774, 0.4501, 0.2893], ["Al", 0.3988, 0.8613, 0.17], ["Al", 0.8501, 0.9293, 0.1828], ["O", 0.9145, 0.5851, 0.096], ["Al", 0.8618, 0.4356, 0.1271], ["N", 0.3259, 0.2242, 0.2555], ["Al", 0.6135, 0.0741, 0.1493], ["O", 0.2895, 0.734, 0.1665], ["O", 0.3571, 0.1346, 0.68], ["O", 0.8502, 0.7638, 0.5898], ["O", 0.5044, 0.8069, 0.0576], ["Zr", 0.0533, 0.2918, 0.8814], ["O", 0.7085, 0.3965, 0.1534], ["O", 0.0911, 0.1281, 0.2454], ["Zr", 0.8318, 0.78, 0.8095], ["O", 0.605, 0.6246, 0.2114], ["O", 0.0767, 0.4856, 0.866], ["O", 0.4583, 0.5057, 0.5229], ["O", 0.348, 0.8478, 0.848], ["Zr", 0.6804, 0.7494, 0.1047], ["O", 0.1132, 0.1621, 0.0196], ["O", 0.4552, 0.6207, 0.7755], ["Al", 0.9825, 0.1831, 0.1218], ["O", 0.4778, 0.4312, 0.014], ["O", 0.6836, 0.1836, 0.7585], ["Al", 0.6013, 0.8374, 0.6137], ["O", 0.1934, 0.8048, 0.3961], ["O", 0.8506, 0.2118, 0.2032], ["O", 0.4472, 0.8735, 0.614], ["Zr", 0.1666, 0.7932, 0.8228], ["O", 0.104, 0.5963, 0.2198], ["O", 0.3074, 0.3243, 0.4979], ["Zr", 0.5972, 0.4704, 0.8687], ["O", 0.6856, 0.9689, 0.6019]]}, "structure_after_r2scan": {"lattice_angstrom": [[11.154, -0.109, 0.284], [-0.109, 11.341, 0.068], [0.284, 0.068, 10.967]], "sites_fractional": [["Zr", 0.0975, 0.5207, 0.0353], ["Al", 0.5094, 0.5947, 0.6342], ["O", 0.9355, 0.0212, 0.0889], ["Zr", 0.8737, 0.2722, 0.5933], ["N", 0.5209, 0.0465, 0.8049], ["O", 0.6209, 0.4887, 0.667], ["Zr", 0.1603, 0.2246, 0.3998], ["Zr", 0.3464, 0.9221, 0.4637], ["Zr", 0.5577, 0.4693, 0.1836], ["O", 0.8024, 0.975, 0.833], ["Al", 0.2827, 0.3783, 0.199], ["O", 0.5346, 0.2591, 0.5656], ["O", 0.9919, 0.3057, 0.4518], ["O", 0.6097, 0.6263, 0.9667], ["O", 0.8222, 0.7752, 0.2148], ["O", 0.0844, 0.1123, 0.7961], ["O", 0.7544, 0.3923, 0.5138], ["O", 0.2342, 0.9223, 0.672], ["O", 0.0943, 0.6765, 0.7007], ["Zr", 0.0324, 0.731, 0.5327], ["O", 0.4881, 0.3257, 0.8097], ["O", 0.8084, 0.7805, 0.9761], ["O", 0.3814, 0.4744, 0.2729], ["Zr", 0.4931, 0.7476, 0.8892], ["O", 0.0492, 0.8191, 0.1904], ["Zr", 0.9737, 0.0135, 0.9064], ["N", 0.8315, 0.5972, 0.7699], ["O", 0.5793, 0.3762, 0.3622], ["O", 0.9622, 0.6659, 0.3762], ["Zr", 0.023, 0.4844, 0.3849], ["O", 0.2182, 0.5771, 0.4278], ["Al", 0.5907, 0.4006, 0.5277], ["Zr", 0.7574, 0.2888, 0.3254], ["Al", 0.3607, 0.3403, 0.9231], ["O", 0.1566, 0.3826, 0.3003], ["O", 0.9208, 0.1002, 0.622], ["Al", 0.1713, 0.8184, 0.0813], ["Zr", 0.0851, 0.9494, 0.3306], ["O", 0.128, 0.9129, 0.9578], ["Al", 0.494, 0.1, 0.9597], ["Al", 0.9868, 0.5245, 0.7339], ["Zr", 0.4639, 0.2127, 0.3852], ["O", 0.9507, 0.3532, 0.7345], ["O", 0.8965, 0.1848, 0.9233], ["O", 0.139, 0.2129, 0.5922], ["O", 0.6125, 0.6953, 0.5627], ["Al", 0.6827, 0.0307, 0.7581], ["O", 0.4631, 0.0273, 0.1084], ["N", 0.2062, 0.0455, 0.4388], ["Zr", 0.2572, 0.1205, 0.1201], ["Al", 0.2189, 0.678, 0.2971], ["O", 0.6929, 0.9439, 0.1595], ["O", 0.8953, 0.978, 0.326], ["O", 0.6315, 0.8066, 0.7787], ["Al", 0.955, 0.6895, 0.2148], ["Al", 0.3829, 0.9752, 0.7341], ["O", 0.7826, 0.1637, 0.46], ["Al", 0.749, 0.226, 0.9021], ["Zr", 0.1009, 0.0359, 0.6231], ["N", 0.0114, 0.9166, 0.5091], ["Al", 0.5151, 0.1984, 0.7158], ["O", 0.3678, 0.1904, 0.9786], ["O", 0.6393, 0.1495, 0.0035], ["O", 0.2476, 0.9479, 0.1644], ["N", 0.9687, 0.5372, 0.5641], ["O", 0.1596, 0.6938, 0.9721], ["O", 0.6065, 0.1748, 0.2674], ["O", 0.2462, 0.3243, 0.8032], ["Zr", 0.7895, 0.5875, 0.5972], ["O", 0.7338, 0.3769, 0.9064], ["Zr", 0.8409, 0.9957, 0.5015], ["Al", 0.3334, 0.4742, 0.4329], ["N", 0.9969, 0.3567, 0.0569], ["O", 0.461, 0.0557, 0.4438], ["O", 0.2517, 0.4066, 0.0442], ["O", 0.428, 0.8546, 0.3224], ["O", 0.9986, 0.8723, 0.7784], ["Al", 0.2715, 0.259, 0.6575], ["O", 0.8806, 0.4377, 0.2909], ["Al", 0.3979, 0.8713, 0.1694], ["Al", 0.8465, 0.9298, 0.1871], ["O", 0.9227, 0.5831, 0.0969], ["Al", 0.8679, 0.4353, 0.1277], ["N", 0.3253, 0.2284, 0.2533], ["Al", 0.6158, 0.0743, 0.1497], ["O", 0.292, 0.7416, 0.163], ["O", 0.3598, 0.1344, 0.6841], ["O", 0.8468, 0.7657, 0.5944], ["O", 0.5076, 0.8113, 0.0611], ["Zr", 0.055, 0.2934, 0.8781], ["O", 0.7145, 0.3956, 0.1508], ["O", 0.089, 0.1311, 0.2485], ["Zr", 0.8294, 0.7823, 0.7997], ["O", 0.6144, 0.6231, 0.2204], ["O", 0.0757, 0.4868, 0.8586], ["O", 0.4554, 0.5068, 0.5218], ["O", 0.3515, 0.853, 0.8507], ["Zr", 0.6782, 0.751, 0.1069], ["O", 0.1174, 0.1663, 0.0184], ["O", 0.4481, 0.6123, 0.7812], ["Al", 0.9848, 0.1829, 0.1228], ["O", 0.4821, 0.4232, 0.0158], ["O", 0.705, 0.1897, 0.7469], ["Al", 0.5984, 0.8352, 0.6217], ["O", 0.1851, 0.7993, 0.3994], ["O", 0.8499, 0.2065, 0.2047], ["O", 0.4498, 0.8783, 0.6152], ["Zr", 0.1655, 0.7988, 0.8168], ["O", 0.1083, 0.5934, 0.2186], ["O", 0.3102, 0.3248, 0.4951], ["Zr", 0.6046, 0.4717, 0.8659], ["O", 0.6863, 0.964, 0.6079]]}, "run_times": ["r²SCAN and HSE06 on the channel's crystal in our DFT code (8 atoms): 8 s on 16 vCPUs (Intel Xeon).", "melt, quench and vibrations of the glass with PET-MAD, 6 runs (112 atoms): 887 to 1,583 s each on 4 vCPUs (AMD EPYC, Intel Xeon).", "r²SCAN relaxation of the glass in our DFT code, 6 runs (112 atoms): 114 to 957 s each on 16 vCPUs (AMD EPYC).", "levels of the glass in our DFT code, once with HSE06 and twice with dielectric-dependent PBE0, 6 runs (112 atoms): 192 to 459 s each on 16 vCPUs (AMD EPYC, Intel Xeon).", "melt and quench of the insulator on the channel with PET-MAD, 10 runs (286 atoms): 1,195 to 3,772 s each on 16 vCPUs (AMD EPYC).", "r²SCAN relaxation of the stack in our DFT code, 10 runs (382 atoms): 178 to 679 s each on 16 vCPUs (AMD EPYC, Intel Xeon)."]}